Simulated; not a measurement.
{"formula": "Dy2O3", "space_group": "Ia-3", "property": "point defect", "of": {"defect": "Zr on Dy's site", "site": ["Dy", "8a", 0, 0, 0]}, "method": {"name": "HSE06 supercell at one k-point, with the atoms relaxed from where r²SCAN left them after a search in PBEsol, and corrected for its size, with r²SCAN's changes of energy in a larger supercell of 160 atoms", "program": "VASP 6.6.1, with our DFT code for the band gap and the permittivities, and pydefect 0.10.1 for the correction", "known_error": "Twenty donors' levels were 0.13 eV from measured ones on average, but the eight deeper than 0.1 eV were 0.3 off and the worst 1.2; those tests had no larger supercell and no relaxation in the hybrid."}, "notes": ["Where Zr has a partly filled d or f shell, its levels are less sure, since its starting structures and spins are r²SCAN's, and a hybrid too can misplace such a shell.", "Only the nearest neighbours are listed, so longer bonds may be left out. An element's sites are numbered in the order in which the structure lists them.", "The remaining notes are on the crystal's structure and ground state.", "Dy is calculated as trivalent, with its 4f electrons held in the core, so their moment and levels are left out. Its PAW file is pslibrary's, regenerated with an added f projector that was set by agreement with VASP.", "The gap in r²SCAN is usually too narrow, but the 4f levels that are left out, above all Pr's and Tb's, can really lie inside a wide gap, and make the real one narrower still."], "caution": "Some of these results are doubtful; see the notes after them.", "values": {"host_band_gap_eV": 5.48, "stable_charges": null, "transition_levels": [{"charges": "+1/0", "above_valence_band_eV": null, "below_conduction_band_eV": null}, {"charges": "0/-1", "above_valence_band_eV": null, "below_conduction_band_eV": null}]}, "structure": {"cell": {"a": 10.598}, "sites": [["Dy", "8a", 0, 0, 0], ["Dy", "24d", 0.2825, 0, 0.25], ["O", "48e", 0.0986, 0.141, 0.6295]], "relaxed_in": "r²SCAN", "starting_structure": "a calculated one from the Materials Project"}, "ground_state": {"method": "r²SCAN", "program": "our DFT code", "energy_above_hull_meV_per_atom": 0, "magnetic_order_without_4f_moments": "none"}, "notes_on_the_results": {"notes": ["Charges from +1 to −1 were calculated, in a supercell of 80 atoms whose images lie 10.6 Å apart. There, at one mean-value k-point, away from Γ, VASP relaxed 20 defect structures with PBEsol, and then, with r²SCAN, the best at each charge that the defect held. A relaxation stops, often at its first step in the second functional, once it is predicted to gain under 4 meV more in the first or 8 meV in the second, and that gain is counted. One that runs out of steps may have up to 50 meV left. The size correction (after Kumagai and Oba) uses a static permittivity of 12.8. Each of two sites of Dy had its own search through the charges. The numbers here are for the site Dy1, on which the defect costs least in r²SCAN, to within 0.05 eV, at a charge of 0.", "VASP then relaxed the perfect cell and four of the defect's structures in HSE06, on the same lattice. The perfect cell's atoms moved by up to 0.01 Å, which gained 0.01 eV, and the defect's structures were given the same moves beforehand. The valence-band top is the perfect cell's highest level, moved by r²SCAN's step from its k-point to the true top, and the gap of 5.5 eV is HSE06's by our DFT code. The 4f electrons of Dy are held in the core, so any band edge, level or trapping that they would bring is left out.", "With r²SCAN, VASP also relaxed the states that are stable or nearly so in a larger supercell, of 160 atoms whose images lie 15.0 Å apart, and corrected them likewise. That changed their energies by 0.00 eV at +1, −0.01 eV at 0 and +0.03 eV at −1. HSE06 wasn't run in that cell, and its energies at those charges are given the same changes.", "As the Fermi level rises through the gap, the defect's charge seems to go from +1 to 0, then −1. (+1/0) isn't settled: at a charge of 0, the study in r²SCAN, with self-interaction taken out, traps its electron, and the hybrid binds it less than that study does, and by under 0.6 eV if at all, starting from a structure from that study. Whatever that state's energy, the charges +1 and −1 cross 5.21 eV above the valence-band top and 0.28 eV below the conduction-band bottom, so the donor level is at least that deep. (0/−1) isn't settled: at a charge of 0, the study in r²SCAN, with self-interaction taken out, traps its electron, and the hybrid binds it less than that study does, and by under 0.6 eV if at all, starting from a structure from that study. The charge of −1 may not be stable at all, since the state at a charge of 0 may lie lower.", "Counting from the valence-band top, the study from r²SCAN's energies, in the same gap, has (+1/0) at 4.52 eV. That study's energy at a charge of 0 isn't plain r²SCAN's, whose self-interaction tends to spread a carrier. The trapped electron's energy is taken from its orbital, as calculated in the same structure without that carrier.", "At a charge of +1, it has 6 O at 2.14 Å, where Dy had 6 O at 2.28 Å. At a charge of −1, it has 6 O at 2.14 to 2.33 Å, where Dy had 6 O at 2.28 Å, and lies 0.3 Å off the site.", "The defect's own relaxation in HSE06 gained 0.00 eV at +1 and 0.02 eV at −1. With self-interaction taken out, the study in r²SCAN traps an electron 0.96 eV from the conduction-band bottom, at a charge of 0. Methods can differ by half an eV or more on such a carrier, even on one structure.", "The levels on the other site are only for information, and are from r²SCAN's energies in the first supercell, counted from HSE06's valence-band top. On Dy2 it costs 0.05 eV less in mid-gap, and has (+1/0) at 4.82 eV; (0/−1) unsettled at 5.45 eV.", "These further numbers aren't settled. A state at a charge of 0 isn't counted, since a carrier is bound less than in r²SCAN with its self-interaction taken out. If it is counted, then by HSE06's own states, at +1, 0 and −1, (+1/0) lies 0.47 eV below the conduction-band bottom, and (0/−1) lies 0.08 eV below the conduction-band bottom.", "No starting structure put a second electron into the first one's distortion, so a state with two may lie lower than any here, which would deepen its level or add one.", "HSE06 often makes so wide a gap too narrow, by a few tenths of an eV or, in the widest, by over 2 eV, so levels may lie further from one edge or both than is given, and one just inside the true gap may be missed.", "The remaining notes are on the crystal's structure and ground state.", "Only estimates put some other structures of this formula higher, so one may still be lower. They rest partly on a stored DFT result in VASP's r²SCAN+rVV10, shifted by a fit to the scale of our DFT code's r²SCAN, and partly on a structure that a learned potential relaxed, and DFT didn't."]}, "run_times": {"this_property": ["Our DFT code, r²SCAN single point (40 atoms, 3×3×3 k-mesh): 10 s on 4 vCPUs (AMD EPYC).", "Our DFT code, HSE06 single point with band energies (40 atoms, 2×2×2 k-mesh, bands at 2 k-points): 2.6 min on 16 vCPUs (AMD EPYC).", "Our DFT code, r²SCAN single point with band energies (40 atoms, 32 k-points, bands at 4 k-points): 18 s on 4 vCPUs (AMD EPYC).", "Our DFT code, r²SCAN DFPT Γ-point phonons, permittivity and Born charges with their ground state (40 atoms, 3×3×3 k-mesh): 9.3 min on 16 vCPUs (AMD EPYC).", "pydefect, finite-size charge corrections, 38 runs: 2 to 5 s each on 4 vCPUs, summing to 95 s.", "Its runs, timed or not, include those on the perfect crystal, and the semilocal search for the defect's structures."]}}